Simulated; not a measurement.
{"formula": "CsUPo2", "space_group": "P6_3/mmc", "property": "effective masses", "method": {"name": "r²SCAN+rVV10 without spin–orbit coupling or phonons, as the bare bands' conductivity masses, averaged over each edge's carriers at 300 K", "program": "The DFT code and BoltzTraP2 26.3.1", "known_error": "We have no test on magnets or on f bands, whose masses depend strongly on the functional."}, "notes": ["A carrier's mass is the harmonic mean over directions.", "The distance to the next band is the least at one k-point, among the states within 0.1 eV of the edge.", "A density-of-states mass is that of one band with both spins which would hold as many carriers.", "The moments are held in their order, which a real crystal may have lost at 300 K. Another order, even of nearly the same energy, can halve or double a heavy mass.", "Values are capped at 50 mₑ. A heavier mass is only rough, and the interpolation's noise can make it far too light.", "In reality an actinide's 5f bands are much changed by spin–orbit coupling and by correlation, which are left out, so the figures for any edge that is made of them are only a rough guide.", "The remaining notes are on the crystal's structure and ground state.", "Nearly all the compounds of Po from which the hull is built are copies of like elements' compounds, so a missing competing phase is likelier than usual.", "A partly filled 5f shell has several states in r²SCAN, and a calculation can end in one that is up to 0.1 eV per atom above the lowest, with another gap and another ranking of the magnetic orders.", "The ground state's moments on uranium are the spins alone, without the orbital moments that spin–orbit coupling brings. The real moments on uranium, and their order, may be quite different, or they may vanish.", "Without spin–orbit coupling, the gap in r²SCAN+rVV10 of a compound of Pb, Bi or Po can be far wider than the real one, as it is in PbTe and Bi₂Te₃.", "With spin–orbit coupling a gap in r²SCAN+rVV10 is usually too narrow, so it needn't be nearer the real one than the gap without.", "r²SCAN+rVV10 can choose the wrong magnetic order, or give one to a crystal that really has none."], "caution": "Some of these results are doubtful; see the notes after them.", "structure": {"cell": {"a": 4.734, "c": 18.113}, "sites": [["Cs", "2c", "1/3", "2/3", 0.25], ["U", "2a", 0, 0, 0], ["Po", "4f", "1/3", "2/3", 0.6001]], "relaxed_in": "r²SCAN+rVV10", "starting_structure": "a guess, made by putting other elements into another crystal's structure, with its cell estimated from like compounds, by learned potentials and a fit to DFT's volumes"}, "values": {"electron_mass_mₑ": 0.4, "electron_masses_by_direction_mₑ": {"in the ab plane": 0.34, "along c": 0.58}, "electron_density_of_states_mass_mₑ": 0.65, "effective_density_of_conduction_states_at_300_K_per_cm3": 1.3e+19, "conduction_bottom_at": "M", "distance_to_the_next_conduction_band_of_its_spin_eV": 0.16, "distance_to_the_conduction_bottom_of_the_other_spin_eV": 0.42, "hole_mass_mₑ": 2.3, "hole_masses_by_direction_mₑ": {"in the ab plane": 1.6, "along c": "over 50"}, "hole_density_of_states_mass_mₑ": 4.6, "effective_density_of_valence_states_at_300_K_per_cm3": 2.5e+20, "valence_top_at": "M", "distance_to_the_next_valence_band_of_its_spin_eV": 0.0, "distance_to_the_valence_top_of_the_other_spin_eV": 1.29}, "ground_state": {"method": "r²SCAN+rVV10", "program": "dft", "energy_above_hull_meV_per_atom": 0, "magnetic_order": "ferromagnetic", "kind_of_order_is_decided_in_this_method": false}, "notes_on_the_results": {"notes": ["Spin–orbit coupling, which is left out, takes much of r²SCAN+rVV10's gap, so the real masses may be far from these, and even several times lighter.", "Holes, whose edge lies at M: 1.55 mₑ in the ab plane and 87 along c, with a harmonic mean of 2.30. Their density-of-states mass, that of one band with both spins which would hold as many carriers as all their valleys do, is 4.65 mₑ. At the edge's own wavevector, the next band of its spin lies 0.02 eV lower. Among the states within 0.1 eV of the edge, that vertical distance falls to zero. The other spin's edge lies about 1.29 eV lower.", "The gap of these bands, 0.34 eV, is well under HSE06's, 1.24, so their edges may be other states than the real ones, or have other shapes.", "The remaining notes are on the crystal's structure and ground state.", "The magnetic order is undecided, since the lowest states are too close to rank with confidence.", "The gap depends on the order: in r²SCAN+rVV10 and on the same k-points, another state, with opposed spins and no net moment, has a gap that is 0.07 eV wider.", "The magnetic order is in doubt, since the runs that ranked the orders may have filled the orbitals differently."]}, "run_times": {"this_property": ["r²SCAN+rVV10 single point with band energies, 6 runs (8 atoms, 128 k-points, spin-polarised): from 72 s (bands at 61 k-points) to 3.5 min (bands at 81 k-points) on 16 vCPUs, summing to 17 min.", "BoltzTraP2, band interpolation and Boltzmann transport (8 atoms, 9 bands, 170 irreducible k-points): 27 s on 4 vCPUs (Intel Xeon).", "Together these used 4.6 vCPU-hours."]}}